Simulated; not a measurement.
{"formula": "Sr2BN2F", "space_group": "Pnma", "property": "point defect", "of": {"defect": "Si on B's site"}, "method": {"name": "HSE06 supercell at one k-point, with the atoms held where r²SCAN left them after a search in PBEsol, and corrected for its size", "program": "VASP 6.6.1, with our DFT code for the band gap and the permittivities, and pydefect 0.10.1 for the correction", "known_error": "Twenty donors' levels were 0.13 eV from measured ones on average, but the eight deeper than 0.1 eV were 0.3 off and the worst 1.2."}, "notes": ["Charges from +1 to −3 were calculated, in a supercell of 72 atoms whose images lie 9.9 Å apart. There, at one mean-value k-point, away from Γ, VASP relaxed 21 defect structures with PBEsol, and then, with r²SCAN, the best at each charge that the defect held. A relaxation stops, often at its first step in the second functional, once it is predicted to gain under 4 meV more in the first or 8 meV in the second, and that gain is counted. One that runs out of steps may have up to 50 meV left. The size correction (after Kumagai and Oba) uses a static permittivity of 9.4 to 10.4 by axis.", "Only the nearest neighbours are listed, so longer bonds may be left out.", "The remaining notes are on the crystal's structure and ground state.", "The gap in r²SCAN is typically 20 to 30% too narrow, by our tests."], "caution": "Some of these results are doubtful; see the notes after them.", "values": {"host_band_gap_eV": 3.74, "stable_charges": [1, 0, -1], "transition_levels": [{"charges": "+1/0", "above_valence_band_eV": 1.24, "below_conduction_band_eV": 2.5}, {"charges": "0/-1", "above_valence_band_eV": 1.95, "below_conduction_band_eV": 1.79}]}, "structure": {"cell": {"a": 9.865, "b": 3.908, "c": 10.197}, "sites": [["Sr", "4c", 0.0262, 0.25, 0.1616], ["Sr", "4c", 0.1767, 0.25, 0.5201], ["B", "4c", 0.2289, 0.25, 0.8276], ["N", "4c", 0.1472, 0.25, 0.9337], ["N", "4c", 0.3173, 0.25, 0.7293], ["F", "4c", 0.4538, 0.25, 0.1005]], "relaxed_in": "r²SCAN", "starting_structure": "a measured one from the Crystallography Open Database"}, "ground_state": {"method": "r²SCAN", "program": "our DFT code", "energy_above_hull_meV_per_atom": 0, "magnetic_order": "none"}, "notes_on_the_results": {"notes": ["VASP then ran HSE06 on four of the defect's structures and on the perfect cell, with the atoms held. Those are the states that were stable in r²SCAN or might become so, and the hybrid hasn't tested any other charge. The valence-band top is the perfect cell's highest level, moved by r²SCAN's step from its k-point to the true top, and the gap of 3.7 eV is HSE06's by our DFT code.", "As the Fermi level rises through the gap, the defect's charge goes from +1 to 0, then −1. (+1/0) lies 1.24 eV above the valence-band top and 2.50 eV below the conduction-band bottom. (0/−1) lies 1.95 eV above the valence-band top and 1.79 eV below the conduction-band bottom.", "Counting from the valence-band top, the study from r²SCAN's energies, in the same gap, has (+1/0) at 1.23 eV; (0/−1) at 1.93 eV.", "At a charge of +1, it has 2 N at 1.58 Å, where B had 2 N at 1.34 Å, and lies 0.3 Å off the site. At a charge of 0, with one unpaired electron and 85% of the atoms' spin on two N and one Si, it has 2 N at 1.62 Å, where B had 2 N at 1.34 Å, and lies 0.3 Å off the site. At a charge of −1, it has 2 N at 1.66 to 1.69 Å, where B had 2 N at 1.34 Å, and lies 0.3 Å off the site, and one N atom has moved 1.2 Å off its site.", "HSE06 often makes so wide a gap too narrow, by a few tenths of an eV or, in the widest, by over 2 eV, so levels may lie further from one edge or both than is given, and one just inside the true gap may be missed."]}, "run_times": {"this_property": ["Our DFT code, r²SCAN single point (24 atoms, 24 k-points): 14 s on 4 vCPUs (AMD EPYC).", "Our DFT code, HSE06 single point (24 atoms, 12 k-points): 58 s on 16 vCPUs (AMD EPYC).", "Our DFT code, r²SCAN single point with band energies (24 atoms, 48 k-points, bands at 4 k-points): 24 s on 4 vCPUs (AMD EPYC).", "Our DFT code, r²SCAN DFPT Γ-point phonons, permittivity and Born charges with their ground state (24 atoms, 24 k-points, further k-points of its own for the field's response): 51 s on 16 vCPUs (AMD EPYC).", "pydefect, finite-size charge corrections, 25 runs: 2 to 5 s each on 4 vCPUs (AMD EPYC), summing to 60 s.", "Its runs, timed or not, include those on the perfect crystal, and the semilocal search for the defect's structures."]}}